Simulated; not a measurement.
{"formula": "La6BO6N3", "space_group": "Cmcm", "property": "electronic permittivity and Born charges", "method": {"name": "HSE06 perturbation theory, with the ions held, on the structure from r²SCAN", "program": "dft", "known_error": "In our tests of HSE06 on 19 crystals without moments, the electronic permittivity was typically 2% from the measured one, and at worst 35% too low."}, "notes": ["The indices and the reflectance, at normal incidence, hold well below the gap and above the vibrations, and the polarisability is by Clausius and Mossotti's relation. A single permittivity is a mean over directions, and the single index and the reflectance follow from the mean electronic permittivity. The principal indices are listed lowest first, and the birefringence is their spread.", "Tensors have x along a and y in the plane of a and b, and a Born tensor is that of the atom at its site's listed position, with a row for each direction of the field. An element's sites are numbered in the structure's order.", "The remaining notes are on the crystal's structure and ground state.", "The gap in r²SCAN is typically 20 to 30% too narrow, by our tests."], "caution": "Some of these results are doubtful; see the notes after them.", "structure": {"cell": {"a": 3.671, "b": 25.01, "c": 10.969}, "sites": [["La", "4c", 0, 0.0479, 0.25], ["La", "4c", 0, 0.8009, 0.25], ["La", "8f", 0, 0.1872, 0.0689], ["La", "8f", 0, 0.4322, 0.0659], ["B", "4c", 0, 0.6406, 0.25], ["O", "4a", 0, 0, 0], ["O", "4c", 0, 0.4873, 0.25], ["O", "8f", 0, 0.1235, 0.6069], ["O", "8f", 0, 0.2827, 0.0916], ["N", "4c", 0, 0.6993, 0.25], ["N", "8f", 0, 0.389, 0.6341]], "relaxed_in": "r²SCAN", "starting_structure": "a measured one from the Crystallography Open Database"}, "values": {"electronic_permittivity": 4.75, "refractive_index": 2.18, "principal_refractive_indices": [2.169, 2.172, 2.198], "birefringence": 0.03, "reflectance_below_the_gap": 0.138, "electronic_polarisability_Å3_per_formula_unit": 33.4, "electronic_permittivity_tensor": [[4.72, 0, 0], [0, 4.83, 0], [0, 0, 4.7]], "born_charges_e": [{"site": "La1", "mean": 3.8, "tensor": [[4.76, 0, 0], [0, 3.93, 0], [0, 0, 2.7]]}, {"site": "La2", "mean": 4.32, "tensor": [[3.58, 0, 0], [0, 4.67, 0], [0, 0, 4.72]]}, {"site": "La3", "mean": 3.72, "tensor": [[3.85, 0, 0], [0, 3.67, -0.33], [0, -0.31, 3.64]]}, {"site": "La4", "mean": 4.3, "tensor": [[4.28, 0, 0], [0, 4.49, 0.81], [0, 0.86, 4.12]]}, {"site": "B", "mean": 1.26, "tensor": [[-0.4, 0, 0], [0, 2.07, 0], [0, 0, 2.11]]}, {"site": "O1", "mean": -2.73, "tensor": [[-2.91, 0, 0], [0, -3.16, 0.01], [0, -0.25, -2.13]]}, {"site": "O2", "mean": -3.01, "tensor": [[-2.78, 0, 0], [0, -3.36, 0], [0, 0, -2.87]]}, {"site": "O3", "mean": -2.82, "tensor": [[-2.83, 0, 0], [0, -3.13, -0.41], [0, -0.48, -2.52]]}, {"site": "O4", "mean": -2.79, "tensor": [[-2.84, 0, 0], [0, -2.64, 0.34], [0, 0.32, -2.88]]}, {"site": "N1", "mean": -2.81, "tensor": [[-2.42, 0, 0], [0, -3.4, 0], [0, 0, -2.6]]}, {"site": "N2", "mean": -2.82, "tensor": [[-2.38, 0, 0], [0, -2.76, 0.49], [0, 0.41, -3.32]]}]}, "ground_state": {"method": "r²SCAN", "program": "dft", "energy_above_hull_meV_per_atom": 0, "magnetic_order": "none"}, "notes_on_the_results": {"notes": ["Where the gap without exact exchange is narrow or closed, as it is here, HSE06's electronic permittivity can be far off.", "The structure's stability wasn't tested in HSE06. In r²SCAN a vibration at Γ is imaginary, at 50i cm⁻¹."]}, "run_times": {"this_property": ["HSE06 single point (32 atoms, 20 k-points): 40 s on 16 vCPUs (AMD EPYC).", "HSE06 DFPT permittivity and Born charges with their ground state (32 atoms, 20 k-points): 38 min on 32 vCPUs (AMD EPYC).", "Together these used 20 vCPU-hours."]}}